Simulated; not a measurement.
{"formula": "Ba2In2O5", "space_group": "Ima2", "property": "core-level shift in X-ray photoemission", "of": {"line": "Ba 3d", "reference": "barium, in space group 229"}, "method": {"name": "r²SCAN without spin–orbit coupling, with a core electron taken out of one atom in a supercell of 72 atoms, and the valence electrons relaxed (ΔSCF). Our own script subtracts the reference crystal's result", "program": "VASP 6.6.1, with our DFT code and pydefect 0.10.1 for a charged supercell's images", "known_error": "In our tests on 16 lines of oxides with a gap, 11 shifts were 0.4 to 1.5 eV above the measured ones, by 1.1 on average, and the others, which were Ti's and those of the narrow-gap Bi₂O₂Se, were up to 0.8 below them."}, "notes": ["The hole leaves the supercell charged. The screening part includes a correction of +0.39 eV for its periodic images, with the electrons' permittivity of 4.0 to 4.4 that our DFT code gives in r²SCAN.", "Counted from the valence band's top, as the known error's measurements of such crystals are too, a shift tells as much of that top as of the atom's charge. Counted from the Fermi level, as most spectra are, the line would lie higher by up to that top's real distance from the conduction band. The top is r²SCAN's, whose error differs between kinds of state, so a small shift between two crystals with unlike tops may be the functional's.", "A positive shift is a higher binding energy than the reference's. The initial-state part is from the level's depth in the ground state, and the screening part is positive where the hole is screened less well than in the reference. Satellites, vibrations and surfaces are left out.", "The level's depth is from the crystal's own cell, and the screening part from two runs of the supercell with the same settings, with the hole and without. There the hole's atom is a species of its own, and the others may have softer PAW files.", "The reference was calculated at its measured structure.", "The remaining notes are on the crystal's structure and ground state.", "The gap of an oxide of Zn, Cd, In or tetravalent Sn in r²SCAN is often half the real one."], "caution": "The crystal's structure or ground state is in some doubt; see the notes after the results.", "structure": {"cell": {"a": 16.709, "b": 6.135, "c": 5.983}, "sites": [["Ba", "8c", 0.1089, 0.0153, 0], ["In", "4a", 0, 0, 0.4952], ["In", "4b", 0.25, 0.5633, 0.0263], ["O", "4b", 0.25, 0.6332, 0.3687], ["O", "8c", 0.0081, 0.7459, 0.2488], ["O", "8c", 0.1371, 0.0537, 0.4742]], "relaxed_in": "r²SCAN", "starting_structure": "a calculated one from the Materials Project"}, "values": {"binding_energy_from_the_valence_band_top_eV": 778.25, "binding_energy_shift_eV": -2.25, "initial_state_part_eV": -4.09, "screening_part_eV": 1.84, "counted_from": "the valence band's top", "reference_counted_from": "the Fermi level"}, "ground_state": {"method": "r²SCAN", "program": "our DFT code", "energy_above_hull_meV_per_atom": 1, "magnetic_order": "none"}, "notes_on_the_results": {"notes": ["The remaining notes are on the crystal's structure and ground state.", "Learned potentials relaxed some other structures of this formula and put them higher, and DFT didn't calculate them, so one may still be lower."]}, "run_times": {"this_property": ["Our DFT code, r²SCAN DFPT permittivity and Born charges with their ground state (18 atoms, 64 k-points, 64-point k-mesh for the density and further k-points of its own for the field's response): 94 s on 16 vCPUs (AMD EPYC).", "pydefect, image-charge correction: 1 s on 4 vCPUs (AMD EPYC).", "Its runs, timed or not, include those on its reference."]}}